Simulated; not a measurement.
{"formula": "Ti3InN", "space_group": "Pm-3m", "property": "Raman spectrum", "method": {"name": "harmonic modes at Γ, from force constants by displacements in r²SCAN", "program": "The DFT code, with our own scripts for the modes and their symmetries", "known_error": "In our tests on 8 metals, half of 23 measured Raman lines were met within 2.1%, but three were 13 to 15% off."}, "notes": ["The magnetic order has less symmetry than the atoms, and the modes are averaged over its domains, so any splitting that it causes is left out.", "Scattering by magnons is left out.", "The k-points can move a metal's low modes far: in our tests a denser mesh raised one by half in one metal, and made a large imaginary one real in another.", "The remaining notes are on the crystal's structure and ground state.", "A real form can lie above another if it is made at high pressure or temperature. DFT can also misrank two forms, as r²SCAN puts rutile above anatase, and hcp Co above bcc."], "caution": "The crystal's structure or ground state is in some doubt; see the notes after the results.", "structure": {"cell": {"a": 4.194}, "sites": [["Ti", "3c", 0, 0.5, 0.5], ["In", "1a", 0, 0, 0], ["N", "1b", 0.5, 0.5, 0.5]], "relaxed_in": "r²SCAN", "starting_structure": "a calculated one from the Materials Project"}, "values": {"lines_allowed_by_symmetry": 0, "strongest_line_cm-1": null, "strongest_line_percent_of_area": null, "strongest_line_efficiency_1e-9_per_cm_per_sr": 0, "total_efficiency_1e-9_per_cm_per_sr": 0, "lines": [], "optical_modes_by_where_symmetry_allows_them": {"infrared": "3T1u", "neither Raman nor infrared": "T2u"}}, "ground_state": {"method": "r²SCAN", "program": "dft", "energy_above_hull_meV_per_atom": 28, "magnetic_order": "antiferromagnetic"}, "notes_on_the_results": {"notes": ["There is no first-order Raman line. Weaker scattering by pairs of phonons isn't calculated.", "A separate calculation of its harmonic spectrum, by frozen waves, found no imaginary mode at its own wavevectors.", "The remaining notes are on the crystal's structure and ground state.", "The crystal lies 28 meV per atom above another structure of this formula, one from OQMD in space group Cmcm.", "DFT often gives a metal weak moments that the real one lacks, so this one's may not be real.", "In its magnetic order, a distortion strains the crystal by up to 2.8% and shifts atoms by up to 0.02 Å, which is averaged out in the structure that is given."]}, "run_times": {"this_property": ["r²SCAN finite-difference Γ-point phonons with their ground state (10 atoms, 576 k-points, spin-polarised): 17 min on 16 vCPUs (Intel Xeon)."]}}